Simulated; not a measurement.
{"material": "amorphous Si₇₇Ge₁₈Al₅ oxide", "family": "silicate glasses and oxynitrides", "design": {"base": "Si", "second": "Al", "second_percent": 5, "third": "Ge", "third_percent": 18, "fourth": null, "fourth_percent": 0, "nitrogen": 0}, "nominal_atomic_percent": {"Al": 1.68, "Ge": 6.05, "O": 66.39, "Si": 25.88}, "method": "One cell of this glass, which learned potentials quenched from the melt and DFT then relaxed. One cell's values scatter about the glass's. Springs kept the hot anions from pairing. So fast a quench leaves more disorder than a real glass has, and the composition may really crystallise or unmix. VASP then calculated the cells in r²SCAN+rVV10 at one k-point, without spin. A cell counts as relaxed if no force is over 0.15 eV/Å. A learned potential proposes how the ions follow a strain or a field, and directions in which it slides are pinned. That can leave one cell's modulus a fifth too high. The moduli are Voigt's averages, an upper bound. Neighbours are counted within 1.32 times the cation's usual distance to its three nearest anions, and their means are over the cations. The mean bond length averages each kind of bond's median. The formation energy is from the elements' crystals and molecules, whose runs had their own cutoff and k-meshes, with no correction. The electrons' responses are plain r²SCAN's. The spectrum is of independent electrons on a finer mesh, with the empty bands raised by HSE06's shift. Tauc's line is fitted where α is 30,000 to 100,000 per cm, and no gap is given where it ends well below the cells' lowest transitions. The index is at 633 nm, from ε∞ in a finite field, with that spectrum's dispersion.", "check_against_measurements": {"summary": "Against measurements on dense films and bulk glasses of oxides and oxynitrides, this method's mean error, and its root-mean-square error in a change, were: density 1% low and 5% (45 cases); Young's modulus 18% low and 21% (29 cases); index 1% high and 3% (34 cases); dielectric constant κ 3% low and 37% (76 cases); Tauc gap 13% low and 23% (31 cases, and 1 with no value). Over amorphous materials of all sorts, they were 1% high and 2% for 50 bond lengths, and 1% high and 13% for 53 coordination numbers. No formation energy or thermal conductivity was compared.", "properties": {"density": {"bar": "met", "least_change_taken_as_resolved": "12%"}, "Young's modulus": {"bar": "missed, with an error in a change of 21% (23% among films), against a bar of 11% and 64% for predicting no change", "least_change_taken_as_resolved": "26%"}, "refractive index": {"bar": "missed, with an error in a change of 4.1% among films, against a bar of 3.5% and 19% for predicting no change", "least_change_taken_as_resolved": "7%"}, "dielectric constant κ": {"bar": "missed, with an error in a change of 37% (45% among films), against a bar of 15% and 90% for predicting no change", "least_change_taken_as_resolved": "45%"}, "Tauc gap": {"bar": "missed, with an error in a change of 23%, against a bar of 9% and 39% for predicting no change", "least_change_taken_as_resolved": "26%"}, "mean bond length": {"bar": "missed, with an error in a change of 2.7% among films, against a bar of 2% and 22% for predicting no change", "least_change_taken_as_resolved": "4%"}, "mean coordination number": {"bar": "missed, with an error in a change of 13% (15% among films), against a bar of 10% and 69% for predicting no change", "least_change_taken_as_resolved": "17%"}}}, "atoms_in_the_cell": {"Al": 2, "Ge": 6, "O": 67, "Si": 26}, "density_g_per_cm3": 2.517, "youngs_modulus_gpa": 64.153, "mean_coordination": 4.0, "mean_bond_length_angstrom": 1.65, "formation_energy_ev_per_atom": -2.748, "static_dielectric_constant": 4.08, "refractive_index": 1.499, "tauc_gap_ev": 5.98, "bulk_modulus_gpa": 36.376, "shear_modulus_gpa": 26.596, "electronic_dielectric_constant": 2.221, "hse06_gap_between_levels_at_gamma_ev": 5.327, "failures": [], "structure_from_the_learned_potential": {"cubic_cell_side_angstrom": 11.488, "positions_angstrom": {"Al": [[4.985, 7.504, 6.858], [0.66, 8.851, 5.149]], "Ge": [[10.68, 0.335, 5.196], [8.321, 10.43, 6.648], [4.483, 5.029, 5.414], [7.956, 7.129, 0.436], [2.194, 11.344, 4.302], [11.053, 4.263, 10.506]], "O": [[1.414, 8.427, 3.666], [11.18, 9.478, 1.925], [3.295, 10.273, 5.058], [10.558, 1.188, 11.457], [2.974, 3.044, 3.153], [2.542, 2.08, 8.329], [4.151, 0.305, 9.42], [2.169, 1.392, 5.071], [5.884, 7.063, 8.286], [8.726, 10.099, 1.642], [2.05, 5.306, 2.379], [6.922, 8.246, 1.365], [0.646, 3.125, 9.808], [10.02, 6.604, 7.204], [10.304, 5.245, 9.334], [5.339, 1.861, 11.116], [2.213, 0.05, 2.591], [7.085, 3.618, 0.774], [7.88, 1.364, 11.42], [0.576, 7.213, 1.408], [2.723, 1.898, 10.949], [4.949, 5.923, 10.559], [9.401, 3.28, 2.19], [0.939, 3.625, 4.79], [7.411, 6.524, 10.395], [5.926, 1.124, 4.742], [6.321, 4.531, 8.781], [0.061, 0.184, 9.23], [6.107, 4.681, 6.034], [6.837, 2.448, 7.041], [3.818, 6.282, 6.352], [7.93, 8.783, 6.471], [0.544, 10.718, 4.849], [1.294, 11.255, 0.097], [8.151, 1.507, 3.588], [9.444, 3.485, 11.129], [8.469, 6.643, 5.1], [2.298, 9.216, 1.342], [3.139, 4.174, 9.892], [10.928, 5.764, 4.873], [9.485, 7.949, 0.312], [10.713, 1.337, 3.756], [10.533, 8.344, 5.283], [10.834, 1.094, 6.792], [6.599, 10.751, 2.871], [8.453, 4.48, 7.438], [8.581, 5.672, 1.263], [10.985, 4.172, 6.971], [2.546, 11.052, 7.464], [9.409, 1.649, 9.134], [4.048, 4.366, 1.025], [3.472, 3.6, 5.677], [1.651, 8.791, 6.529], [4.582, 1.136, 6.95], [9.168, 10.987, 5.204], [4.256, 9.031, 7.191], [0.149, 4.852, 0.513], [9.376, 10.738, 8.008], [6.868, 11.341, 6.86], [10.424, 10.156, 11.015], [3.854, 11.282, 0.538], [4.466, 5.16, 3.619], [9.731, 3.436, 4.775], [7.783, 8.699, 3.788], [6.089, 1.61, 2.078], [5.931, 7.544, 5.37], [2.427, 6.101, 11.399]], "Si": [[3.453, 0.757, 8.018], [2.435, 10.808, 1.159], [9.262, 1.81, 10.737], [9.478, 2.405, 3.563], [11.401, 11.417, 10.827], [6.136, 6.036, 9.45], [10.308, 0.551, 8.242], [3.451, 4.478, 2.548], [2.959, 9.708, 6.617], [6.887, 4.058, 7.311], [7.46, 9.436, 2.418], [2.399, 2.936, 4.679], [9.898, 5.104, 7.756], [9.988, 6.889, 5.597], [1.32, 5.864, 1.061], [6.075, 1.172, 6.38], [6.698, 0.819, 3.356], [9.956, 9.39, 0.869], [4.032, 0.936, 10.891], [6.56, 2.087, 0.622], [8.59, 4.101, 1.07], [1.026, 8.567, 2.145], [2.258, 2.841, 9.716], [11.056, 4.224, 5.342], [3.689, 5.123, 11.09], [7.447, 7.904, 5.162]]}}, "structure_relaxed_by_dft": {"cubic_cell_side_angstrom": 11.477, "positions_angstrom": {"Al": [[4.978, 7.497, 6.858], [0.657, 8.838, 5.141]], "Ge": [[10.677, 0.339, 5.181], [8.323, 10.418, 6.636], [4.478, 5.027, 5.415], [7.949, 7.131, 0.442], [2.201, 11.323, 4.299], [11.041, 4.272, 10.501]], "O": [[1.414, 8.418, 3.663], [11.176, 9.476, 1.92], [3.306, 10.252, 5.055], [10.566, 1.214, 11.446], [2.978, 3.027, 3.156], [2.529, 2.079, 8.306], [4.124, 0.297, 9.402], [2.171, 1.378, 5.076], [5.884, 7.051, 8.276], [8.715, 10.1, 1.655], [2.055, 5.292, 2.389], [6.91, 8.242, 1.373], [0.648, 3.144, 9.787], [10.008, 6.602, 7.19], [10.286, 5.258, 9.335], [5.334, 1.863, 11.088], [2.22, 0.044, 2.589], [7.073, 3.624, 0.761], [7.88, 1.363, 11.412], [0.571, 7.199, 1.417], [2.711, 1.899, 10.93], [4.94, 5.934, 10.558], [9.391, 3.272, 2.181], [0.938, 3.605, 4.79], [7.414, 6.51, 10.388], [5.912, 1.154, 4.734], [6.302, 4.521, 8.788], [0.074, 0.198, 9.218], [6.102, 4.682, 6.038], [6.828, 2.446, 7.041], [3.803, 6.279, 6.358], [7.916, 8.77, 6.472], [0.551, 10.699, 4.845], [1.297, 11.241, 0.098], [8.151, 1.494, 3.585], [9.431, 3.491, 11.117], [8.452, 6.63, 5.091], [2.304, 9.199, 1.338], [3.158, 4.166, 9.87], [10.92, 5.748, 4.87], [9.477, 7.951, 0.316], [10.719, 1.335, 3.735], [10.518, 8.334, 5.27], [10.83, 1.11, 6.775], [6.582, 10.746, 2.887], [8.438, 4.484, 7.45], [8.582, 5.674, 1.265], [10.968, 4.163, 6.977], [2.524, 11.038, 7.442], [9.413, 1.668, 9.122], [4.049, 4.353, 1.023], [3.47, 3.593, 5.682], [1.653, 8.763, 6.518], [4.573, 1.126, 6.938], [9.17, 10.964, 5.187], [4.257, 9.025, 7.196], [0.136, 4.833, 0.536], [9.379, 10.741, 7.994], [6.869, 11.332, 6.83], [10.397, 10.175, 11.008], [3.858, 11.274, 0.534], [4.472, 5.147, 3.62], [9.722, 3.417, 4.777], [7.771, 8.695, 3.794], [6.084, 1.611, 2.067], [5.917, 7.529, 5.369], [2.412, 6.077, 11.391]], "Si": [[3.434, 0.754, 7.997], [2.44, 10.792, 1.152], [9.259, 1.817, 10.729], [9.474, 2.396, 3.553], [11.397, 11.419, 10.817], [6.13, 6.031, 9.451], [10.312, 0.57, 8.231], [3.457, 4.462, 2.548], [2.955, 9.689, 6.613], [6.877, 4.054, 7.317], [7.445, 9.436, 2.424], [2.401, 2.923, 4.683], [9.887, 5.106, 7.757], [9.975, 6.877, 5.582], [1.313, 5.846, 1.076], [6.065, 1.176, 6.37], [6.688, 0.828, 3.353], [9.943, 9.397, 0.87], [4.023, 0.937, 10.873], [6.552, 2.088, 0.609], [8.579, 4.102, 1.069], [1.027, 8.557, 2.14], [2.255, 2.845, 9.694], [11.046, 4.207, 5.347], [3.686, 5.114, 11.08], [7.433, 7.893, 5.159]]}}, "run_times": ["melt and quench on the learned potential PET-MAD-S 1.6 (with VASP's single points, to correct its pressure), 6 runs (101 to 102 atoms): 7,217 to 15,304 s each on 4 vCPUs (AMD EPYC).", "r²SCAN+rVV10 relaxation in VASP, 6 runs (101 to 102 atoms): 653 to 1,237 s each on 16 vCPUs (AMD EPYC, Intel Xeon).", "r²SCAN response to a field in VASP, 4 runs (101 atoms): 1,212 to 2,055 s each on 16 vCPUs (AMD EPYC, Intel Xeon).", "r²SCAN+rVV10 force constants in VASP, 4 runs (101 atoms): 1,040 to 1,743 s each on 16 vCPUs (AMD EPYC, Intel Xeon).", "r²SCAN+rVV10 elastic constants in VASP, 6 runs (101 to 102 atoms): 1,796 to 2,832 s each on 16 vCPUs (AMD EPYC).", "HSE06 levels in VASP, 4 runs (101 atoms): 211 to 394 s each on 16 vCPUs (AMD EPYC, Intel Xeon).", "r²SCAN optical spectrum in VASP, 4 runs (101 atoms): 497 to 812 s each on 16 vCPUs (AMD EPYC).", "r²SCAN response to a field in VASP (again, by damped steps, as the Born charges had missed their sum rule) (101 atoms): 4,266 s on 16 vCPUs (AMD EPYC)."]}